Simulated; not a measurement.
{"formula": "BaGa4O7", "space_group": "C2/c", "property": "infrared spectrum", "method": {"name": "r²SCAN, from the harmonic vibrations at Γ and the Born charges", "program": "dft", "known_error": "In our tests of r²SCAN on 200 measured infrared and Raman lines of 41 crystals, half of the frequencies were within 1.6% and nine in ten within 7%, soft ones worst, but no intensity was compared with a measurement."}, "notes": ["By symmetry, the optical modes are 17Ag + 19Bg, seen in Raman spectra alone; and 16Au + 17Bu, seen in infrared spectra alone.", "Only a few kinds of bond are examined in naming a mode's motion, so it may also stretch others.", "The lines are at their harmonic, transverse frequencies. Stability away from Γ wasn't calculated. Intensities are areas, averaged over directions and for a mole of the formula as it's written. A relative one has the largest as 100, and is null where symmetry forbids the line. Brackets give the direction of the field that is absorbed. Only the main shares of the kinetic energy are given.", "The remaining notes are on the crystal's structure and ground state.", "The gap in r²SCAN is typically 20 to 30% too narrow, by our tests."], "structure": {"cell": {"a": 13.663, "b": 9.41, "c": 5.786, "beta": 104.59}, "sites": [["Ba", "4e", 0, 0.1914, 0.25], ["Ga", "8f", 0.1211, 0.4362, 0.7788], ["Ga", "8f", 0.1736, 0.0871, 0.7945], ["O", "4e", 0, 0.4774, 0.25], ["O", "8f", 0.1221, 0.0367, 0.0458], ["O", "8f", 0.1274, 0.2585, 0.6693], ["O", "8f", 0.1861, 0.4401, 0.1078]], "relaxed_in": "r²SCAN", "starting_structure": "a calculated one from the Materials Project"}, "values": {"infrared_active_lines": 33, "strongest_line_cm-1": 641, "its_intensity_km_per_mol": 1031, "total_intensity_km_per_mol": 6706, "highest_polar_longitudinal_frequency_cm-1": 859, "lines": [{"frequency_cm-1": 65, "symmetry": "Bg", "relative_intensity": null, "raman_active": true, "kinetic_energy": "Ba 50%, O 26%, Ga 25%"}, {"frequency_cm-1": 78, "symmetry": "Bg", "relative_intensity": null, "raman_active": true, "kinetic_energy": "Ba 72%"}, {"frequency_cm-1": 79, "symmetry": "Bu (⊥ b)", "relative_intensity": 5, "raman_active": false, "kinetic_energy": "Ba 57%, Ga 23%, O 20%"}, {"frequency_cm-1": 84, "symmetry": "Ag", "relative_intensity": null, "raman_active": true, "kinetic_energy": "Ga 71%, O 18%"}, {"frequency_cm-1": 86, "symmetry": "Ag", "relative_intensity": null, "raman_active": true, "kinetic_energy": "Ba 60%, Ga 26%"}, {"frequency_cm-1": 108, "symmetry": "Bu (⊥ b)", "relative_intensity": 0, "raman_active": false, "kinetic_energy": "O 72%, Ga 20%"}, {"frequency_cm-1": 108, "symmetry": "Ag", "relative_intensity": null, "raman_active": true, "kinetic_energy": "Ga 68%, O 30%"}, {"frequency_cm-1": 109, "symmetry": "Bg", "relative_intensity": null, "raman_active": true, "kinetic_energy": "Ba 53%, Ga 29%, O 17%"}, {"frequency_cm-1": 115, "symmetry": "Bu (⊥ b)", "relative_intensity": 21, "raman_active": false, "kinetic_energy": "O 78%"}, {"frequency_cm-1": 116, "symmetry": "Bg", "relative_intensity": null, "raman_active": true, "kinetic_energy": "Ga 75%, O 15%"}, {"frequency_cm-1": 116, "symmetry": "Au (∥ b)", "relative_intensity": 6, "raman_active": false, "kinetic_energy": "Ba 68%, Ga 19%"}, {"frequency_cm-1": 128, "symmetry": "Bu (⊥ b)", "relative_intensity": 1, "raman_active": false, "kinetic_energy": "Ba 51%, Ga 36%"}, {"frequency_cm-1": 131, "symmetry": "Ag", "relative_intensity": null, "raman_active": true, "kinetic_energy": "Ga 69%, O 30%"}, {"frequency_cm-1": 135, "symmetry": "Au (∥ b)", "relative_intensity": 0, "raman_active": false, "kinetic_energy": "O 51%, Ga 47%"}, {"frequency_cm-1": 145, "symmetry": "Bu (⊥ b)", "relative_intensity": 0, "raman_active": false, "kinetic_energy": "Ga 47%, O 40%"}, {"frequency_cm-1": 147, "symmetry": "Bg", "relative_intensity": null, "raman_active": true, "kinetic_energy": "Ga 62%, O 37%"}, {"frequency_cm-1": 152, "symmetry": "Ag", "relative_intensity": null, "raman_active": true, "kinetic_energy": "Ga 56%, O 34%"}, {"frequency_cm-1": 177, "symmetry": "Bu (⊥ b)", "relative_intensity": 20, "raman_active": false, "kinetic_energy": "O 50%, Ga 48%"}, {"frequency_cm-1": 178, "symmetry": "Bg", "relative_intensity": null, "raman_active": true, "kinetic_energy": "O 50%, Ga 43%"}, {"frequency_cm-1": 187, "symmetry": "Au (∥ b)", "relative_intensity": 2, "raman_active": false, "kinetic_energy": "Ga 58%, O 42%"}, {"frequency_cm-1": 189, "symmetry": "Ag", "relative_intensity": null, "raman_active": true, "kinetic_energy": "O 63%, Ga 28%"}, {"frequency_cm-1": 190, "symmetry": "Bg", "relative_intensity": null, "raman_active": true, "kinetic_energy": "Ga 54%, O 44%"}, {"frequency_cm-1": 191, "symmetry": "Bu (⊥ b)", "relative_intensity": 2, "raman_active": false, "kinetic_energy": "Ga 60%, O 34%"}, {"frequency_cm-1": 192, "symmetry": "Au (∥ b)", "relative_intensity": 0, "raman_active": false, "kinetic_energy": "Ga 61%, O 37%"}, {"frequency_cm-1": 218, "symmetry": "Ag", "relative_intensity": null, "raman_active": true, "kinetic_energy": "O 75%, Ga 21%"}, {"frequency_cm-1": 221, "symmetry": "Au (∥ b)", "relative_intensity": 6, "raman_active": false, "kinetic_energy": "Ga 56%, O 44%"}, {"frequency_cm-1": 242, "symmetry": "Bu (⊥ b)", "relative_intensity": 18, "raman_active": false, "kinetic_energy": "O 50%, Ga 49%"}, {"frequency_cm-1": 245, "symmetry": "Bg", "relative_intensity": null, "raman_active": true, "kinetic_energy": "O 66%, Ga 34%"}, {"frequency_cm-1": 255, "symmetry": "Au (∥ b)", "relative_intensity": 3, "raman_active": false, "kinetic_energy": "O 68%, Ga 32%"}, {"frequency_cm-1": 261, "symmetry": "Bg", "relative_intensity": null, "raman_active": true, "kinetic_energy": "Ga 68%, O 31%"}, {"frequency_cm-1": 263, "symmetry": "Ag", "relative_intensity": null, "raman_active": true, "kinetic_energy": "O 63%, Ga 37%"}, {"frequency_cm-1": 269, "symmetry": "Au (∥ b)", "relative_intensity": 5, "raman_active": false, "kinetic_energy": "Ga 59%, O 40%"}, {"frequency_cm-1": 272, "symmetry": "Bu (⊥ b)", "relative_intensity": 5, "raman_active": false, "kinetic_energy": "Ga 65%, O 33%"}, {"frequency_cm-1": 284, "symmetry": "Ag", "relative_intensity": null, "raman_active": true, "kinetic_energy": "Ga 55%, O 43%"}, {"frequency_cm-1": 287, "symmetry": "Bg", "relative_intensity": null, "raman_active": true, "kinetic_energy": "Ga 49%, O 48%"}, {"frequency_cm-1": 291, "symmetry": "Au (∥ b)", "relative_intensity": 14, "raman_active": false, "kinetic_energy": "O 54%, Ga 46%"}, {"frequency_cm-1": 299, "symmetry": "Ag", "relative_intensity": null, "raman_active": true, "kinetic_energy": "O 52%, Ga 48%"}, {"frequency_cm-1": 305, "symmetry": "Bu (⊥ b)", "relative_intensity": 4, "raman_active": false, "kinetic_energy": "O 72%, Ga 27%"}, {"frequency_cm-1": 329, "symmetry": "Bg", "relative_intensity": null, "raman_active": true, "kinetic_energy": "O 91%"}, {"frequency_cm-1": 357, "symmetry": "Au (∥ b)", "relative_intensity": 8, "raman_active": false, "kinetic_energy": "Ga 66%, O 34%"}, {"frequency_cm-1": 378, "symmetry": "Bg", "relative_intensity": null, "raman_active": true, "kinetic_energy": "O 58%, Ga 42%"}, {"frequency_cm-1": 419, "symmetry": "Bu (⊥ b)", "relative_intensity": 76, "raman_active": false, "kinetic_energy": "O 74%, Ga 26%"}, {"frequency_cm-1": 433, "symmetry": "Au (∥ b)", "relative_intensity": 13, "raman_active": false, "kinetic_energy": "O 79%, Ga 21%"}, {"frequency_cm-1": 449, "symmetry": "Bg", "relative_intensity": null, "raman_active": true, "kinetic_energy": "O 67%, Ga 33%"}, {"frequency_cm-1": 451, "symmetry": "Ag", "relative_intensity": null, "raman_active": true, "kinetic_energy": "O 74%, Ga 26%"}, {"frequency_cm-1": 456, "symmetry": "Bu (⊥ b)", "relative_intensity": 45, "raman_active": false, "kinetic_energy": "O 71%, Ga 29%"}, {"frequency_cm-1": 459, "symmetry": "Au (∥ b)", "relative_intensity": 34, "raman_active": false, "kinetic_energy": "O 69%, Ga 31%"}, {"frequency_cm-1": 470, "symmetry": "Bg", "relative_intensity": null, "raman_active": true, "kinetic_energy": "O 69%, Ga 31%"}, {"frequency_cm-1": 475, "symmetry": "Ag", "relative_intensity": null, "raman_active": true, "kinetic_energy": "O 70%, Ga 30%"}, {"frequency_cm-1": 493, "symmetry": "Ag", "relative_intensity": null, "raman_active": true, "kinetic_energy": "O 72%, Ga 27%"}, {"frequency_cm-1": 531, "symmetry": "Au (∥ b)", "relative_intensity": 9, "raman_active": false, "kinetic_energy": "O 73%, Ga 27%"}, {"frequency_cm-1": 573, "symmetry": "Bu (⊥ b)", "relative_intensity": 66, "raman_active": false, "kinetic_energy": "O 89%", "motion": "stretches Ga–O"}, {"frequency_cm-1": 574, "symmetry": "Ag", "relative_intensity": null, "raman_active": true, "kinetic_energy": "O 89%", "motion": "stretches Ga–O"}, {"frequency_cm-1": 622, "symmetry": "Bg", "relative_intensity": null, "raman_active": true, "kinetic_energy": "O 94%", "motion": "stretches Ga–O"}, {"frequency_cm-1": 632, "symmetry": "Au (∥ b)", "relative_intensity": 27, "raman_active": false, "kinetic_energy": "O 94%", "motion": "stretches Ga–O"}, {"frequency_cm-1": 640, "symmetry": "Bg", "relative_intensity": null, "raman_active": true, "kinetic_energy": "O 92%", "motion": "stretches Ga–O"}, {"frequency_cm-1": 641, "symmetry": "Bu (⊥ b)", "relative_intensity": 100, "raman_active": false, "kinetic_energy": "O 90%", "motion": "stretches Ga–O"}, {"frequency_cm-1": 642, "symmetry": "Au (∥ b)", "relative_intensity": 0, "raman_active": false, "kinetic_energy": "O 93%", "motion": "stretches Ga–O"}, {"frequency_cm-1": 664, "symmetry": "Ag", "relative_intensity": null, "raman_active": true, "kinetic_energy": "O 91%", "motion": "stretches Ga–O"}, {"frequency_cm-1": 686, "symmetry": "Bu (⊥ b)", "relative_intensity": 59, "raman_active": false, "kinetic_energy": "O 89%", "motion": "stretches Ga–O"}, {"frequency_cm-1": 688, "symmetry": "Ag", "relative_intensity": null, "raman_active": true, "kinetic_energy": "O 90%", "motion": "stretches Ga–O"}, {"frequency_cm-1": 747, "symmetry": "Bg", "relative_intensity": null, "raman_active": true, "kinetic_energy": "O 90%", "motion": "stretches Ga–O"}, {"frequency_cm-1": 753, "symmetry": "Au (∥ b)", "relative_intensity": 59, "raman_active": false, "kinetic_energy": "O 93%", "motion": "stretches Ga–O"}, {"frequency_cm-1": 768, "symmetry": "Bg", "relative_intensity": null, "raman_active": true, "kinetic_energy": "O 93%", "motion": "stretches Ga–O"}, {"frequency_cm-1": 789, "symmetry": "Bu (⊥ b)", "relative_intensity": 10, "raman_active": false, "kinetic_energy": "O 90%", "motion": "stretches Ga–O"}, {"frequency_cm-1": 817, "symmetry": "Bg", "relative_intensity": null, "raman_active": true, "kinetic_energy": "O 95%", "motion": "stretches Ga–O"}, {"frequency_cm-1": 820, "symmetry": "Au (∥ b)", "relative_intensity": 32, "raman_active": false, "kinetic_energy": "O 95%", "motion": "stretches Ga–O"}, {"frequency_cm-1": 828, "symmetry": "Ag", "relative_intensity": null, "raman_active": true, "kinetic_energy": "O 92%", "motion": "stretches Ga–O"}, {"frequency_cm-1": 841, "symmetry": "Bu (⊥ b)", "relative_intensity": 0, "raman_active": false, "kinetic_energy": "O 92%", "motion": "stretches Ga–O"}]}, "ground_state": {"method": "r²SCAN", "program": "dft", "energy_above_hull_meV_per_atom": 23, "magnetic_order": "none"}, "notes_on_the_results": {"notes": ["The Born charges, as means over directions and each element's atoms, are 2.63 for Ba, 2.76 for Ga and −1.95 for O. A line's dipole needn't follow from the mean Born charges, since their principal values run from −2.74 to −1.16 for O.", "The remaining notes are on the crystal's structure and ground state.", "The crystal lies 23 meV per atom above another structure of this formula, one built by analogy with a form of BaFe₄O₇, in space group P6_3/m."]}, "run_times": {"this_property": ["r²SCAN DFPT Γ-point phonons, permittivity and Born charges with their ground state (24 atoms, 30 k-points, further k-points of its own for the field's response): 57 s on 16 vCPUs (AMD EPYC)."]}}